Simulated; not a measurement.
{"formula": "La4FeSb2Se10", "space_group": "Pbcm", "property": "relaxed structure and formation energy", "method": {"name": "r²SCAN+rVV10", "program": "dft"}, "notes": ["A learned potential took the relaxation's first steps, and DFT finished it. No distortion of lower symmetry was looked for, except any that an order of spins or orbitals brings, so the crystal may be unstable against one.", "The values with spin–orbit coupling rest on a further run, with no atom moved and the spins started along c. All the others leave it out.", "The hull is built from a list of measured and predicted phases of these elements, in the same method. Most of those were relaxed by a learned potential and then loosely by DFT, which in a few left the potential's cell as it was.", "In our tests the cohesive energies of 22 transition metals missed by 0.4 eV per atom on average, and a compound carries its elements' errors in proportion.", "A label such as La1 counts that element's sites, in the structure's order.", "Our list of phases has no other structure of this formula, so none was compared.", "Without a U, the gap in r²SCAN+rVV10 of a compound with moments on an open d shell can be several times too narrow.", "r²SCAN+rVV10 can choose the wrong magnetic order, or give one to a crystal that really has none."], "caution": "Some of these results are doubtful; see the notes after them.", "structure": {"cell": {"a": 15.621, "b": 7.931, "c": 13.853}, "sites": [["La", "4c", 0.1245, 0.25, 0], ["La", "4c", 0.6253, 0.25, 0], ["La", "4d", 0.1891, 0.6245, 0.25], ["La", "4d", 0.4348, 0.3699, 0.25], ["Fe", "4c", 0.3777, 0.25, 0], ["Sb", "4d", 0.0343, 0.9519, 0.25], ["Sb", "4d", 0.2841, 0.048, 0.25], ["Se", "4d", 0.1258, 0.2404, 0.25], ["Se", "4d", 0.3745, 0.7575, 0.25], ["Se", "8e", 0.045, 0.5806, 0.1016], ["Se", "8e", 0.2065, 0.5874, 0.602], ["Se", "8e", 0.2895, 0.077, 0.6023], ["Se", "8e", 0.4642, 0.0814, 0.1055]], "relaxed_in": "r²SCAN+rVV10", "before_relaxation": {"source": "a measured one from the Crystallography Open Database", "space_group": "Pbcm", "cell": {"a": 15.596, "b": 7.869, "c": 13.96}, "sites": [["La", "4c", 0.1208, 0.25, 0], ["La", "4c", 0.6236, 0.25, 0], ["La", "4d", 0.188, 0.6262, 0.25], ["La", "4d", 0.4354, 0.371, 0.25], ["Fe", "4c", 0.3764, 0.25, 0], ["Sb", "4d", 0.034, 0.9507, 0.25], ["Sb", "4d", 0.2842, 0.0493, 0.25], ["Se", "4d", 0.1292, 0.2439, 0.25], ["Se", "4d", 0.3706, 0.7579, 0.25], ["Se", "8e", 0.0444, 0.5813, 0.1029], ["Se", "8e", 0.207, 0.5836, 0.6026], ["Se", "8e", 0.2885, 0.0756, 0.6027], ["Se", "8e", 0.4652, 0.0824, 0.1061]]}}, "values": {"formation_energy_eV_per_atom": -1.514, "energy_above_hull_meV_per_atom": 5, "cohesive_energy_eV_per_atom": 4.72, "band_gap_eV": 0.34, "gap_is_direct": true, "least_direct_gap_eV": 0.34, "density_g_per_cm3": 6.36, "volume_Å3_per_atom": 25.24, "magnetic_order": "antiferromagnetic", "kind_of_order_is_decided_in_this_method": true, "net_moment_μB_per_formula_unit": 0.0, "formation_energy_with_spin_orbit_eV_per_atom": -1.512, "band_gap_with_spin_orbit_eV": 0.34, "dimensions_of_bonding": 3, "is_polar": false, "nearest_neighbours_Å": {"Fe–Se": 2.4, "Sb–Se": 2.61, "La–Se": 3.03}, "neighbours": {"La1 and La2": "10 Se at 3.20 to 3.46 Å", "La3 and La4": "8 Se at 3.03 to 3.22 Å and 1 Sb at 3.47 to 3.55 Å", "Fe": "4 Se (2 at 2.40 and 2 at 2.41 Å) [FeSe₄ tetrahedron]", "Sb1 and Sb2": "6 Se (4 at 2.61 to 3.01 and 2 at 3.40 to 3.46 Å) and 1 La at 3.47 to 3.55 Å [2 more Se at 3.60 to 3.61 Å]", "Se1": "3 Sb (1 at 2.70, 1 at 2.91 and 1 at 3.01 Å) and 3 La (1 at 3.20 and 2 at 3.46 Å)", "Se2": "1 Sb at 2.70 Å and 5 La at 3.08 to 3.46 Å", "Se3": "1 Sb at 2.61 Å and 3 La (1 at 3.07, 1 at 3.23 and 1 at 3.29 Å)", "Se4": "2 Sb at 2.61 and 3.40 Å and 3 La (1 at 3.08, 1 at 3.25 and 1 at 3.29 Å)", "Se5": "1 Fe at 2.41 Å and 4 La at 3.03 to 3.25 Å", "Se6": "1 Fe at 2.40 Å, 4 La at 3.05 to 3.32 Å and 1 Sb at 3.46 Å"}, "shortest_distances_of_other_pairs_Å": {"La–Fe": 3.7, "Sb–Sb": 3.98}, "lowest_mixture_of_other_formulas": [{"formula": "La10Se19", "space_group": "P4_2/n", "share_of_atoms": 0.682, "formation_energy_eV_per_atom": -2.102, "structure_is_from": "the Materials Project"}, {"formula": "Fe4Se5", "space_group": "P4/n", "share_of_atoms": 0.132, "formation_energy_eV_per_atom": -0.396, "structure_is_from": "our own calculations"}, {"formula": "Sb2Se3", "space_group": "Pnma", "share_of_atoms": 0.113, "formation_energy_eV_per_atom": -0.289, "structure_is_from": "the Materials Project"}, {"formula": "Sb", "share_of_atoms": 0.072}], "energy_above_that_mixture_meV_per_atom": 5}, "measured": ["Measured at an unlisted temperature: a = 15.596 Å, b = 7.869 Å and c = 13.960 Å (Zhao et al., Inorganic Chemistry, 2009; COD 4303799). The relaxed volume is 0.2% larger. In the measured cell, the relaxed fractional coordinates put every atom within 0.07 Å of its measured place.", "Measured: volume 25.19 Å³/atom (293 K, diffraction)."], "notes_on_the_results": {"notes": ["Through its 8 to 10 Se, each La shares faces with 2 to 7 La and 1 to 2 Sb, edges with 0 to 4 La, 0 to 3 Fe and 0 to 4 Sb, and corners with 4 to 8 La, 0 to 2 Fe and 0 to 4 Sb. Through its 4 Se, Fe shares edges with 6 La, and corners with 4 La and 2 Sb. Through its 6 Se, Sb1 shares faces with 3 La and 1 Sb, edges with 3 La, and corners with 3 La and 3 Sb (Sb–Se–Sb 92 to 178°). Through its 6 Se, Sb2 shares faces with 4 La and 1 Sb, edges with 3 La, and corners with 4 La, 2 Fe and 1 Sb (Sb–Se–Sb 178°).", "The formation energy is relative to double hcp La, ferromagnetic bcc Fe, rhombohedral Sb and trigonal Se.", "The relaxed crystal is itself among the listed phases, one from the Materials Project, and the Materials Project or the COD lists a sample in its space group.", "The band gap is direct, at Γ. The conduction bands are as low at a point near k = (0.47, 0.2, 0), to within 0.01 eV. Here k is in the reciprocal axes of the conventional cell.", "Spin–orbit coupling changes the gap by at most a third, and on average narrows the direct gaps by under a third of the least one, so the bands are taken not to be inverted by it. Its band edges weren't searched for again with spin–orbit coupling, so its gap with that may be too wide."], "on_the_method": {"known_error": "On compounds with a large volume per atom in our tests, it missed measured formation enthalpies by 0.06 eV per atom and volumes by 1.7% on average. Its competing phases and elements may have used any of our builds. Put on one zero, their energies agreed within 0.13 meV per atom in nine of ten, but about one magnetic run in fifty ended in another state."}}, "run_times": {"relaxation_and_ground_state": ["The learned potential PET-OMat, first guess at the structure, which DFT may not use (68 atoms): 9 s on 4 vCPUs (AMD EPYC).", "r²SCAN+rVV10 single point, 6 runs (spin-polarised): from 1.8 min (68 atoms, 12 k-points, light settings) to 9.7 min (68 atoms, 24 k-points) on 16 vCPUs, summing to 25 min.", "r²SCAN+rVV10 relaxation (68 atoms, 24 k-points, spin-polarised, 8 steps): 10 min on 16 vCPUs (Intel Xeon).", "r²SCAN+rVV10 single point, 16 runs: from 20 s (68 atoms, 12 k-points, light settings) to 3.5 min (136 atoms, 8 k-points, spin-polarised, light settings) on 16 vCPUs, summing to 34 min.", "r²SCAN+rVV10 single point with band energies, 4 runs (68 atoms, spin-polarised): from 2.7 min (8 k-points, bands at 10 k-points) to 9.6 min (24 k-points, bands at 47 k-points) on 16 vCPUs (AMD EPYC), summing to 21 min.", "r²SCAN+rVV10+SOC single point with band energies (68 atoms, 8 k-points, bands at 10 k-points): 16 min on 16 vCPUs (AMD EPYC).", "Together these used 28 vCPU-hours."]}}